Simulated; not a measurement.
{"formula": "RbTlV2O6", "space_group": "C2/c", "property": "Bader charges", "method": {"name": "r²SCAN, with Bader's analysis of the density", "program": "our DFT code", "known_error": "In our tests on over 100 crystals, our DFT code's and VASP's mean charges of an element differed by 0.01 e in the median, and by about 0.3 e at most, in perchlorates, where our DFT code's match a calculation with all the electrons."}, "notes": ["Sites are numbered by element in the order of the structure's list, and are given only where an element's atoms differ by 0.05 e or more.", "A Bader charge is not an oxidation state: in a salt it's usually smaller, and in an alloy it also counts how the atoms share the space.", "Our own script averages the atoms' charges, and gives any maximum of the density on a bond between two like atoms of a non-metal or metalloid to those atoms.", "The values leave out spin–orbit coupling.", "The remaining notes are on the crystal's structure and ground state.", "In a chromate or an alkali metal's vanadate, the gap in r²SCAN can be too wide, as four were by 15 to 23% in our tests."], "structure": {"cell": {"a": 11.138, "b": 11.608, "c": 5.683, "beta": 95.61}, "sites": [["Rb", "4e", 0, 0.105, 0.25], ["Tl", "4e", 0, 0.6891, 0.25], ["V", "8f", 0.2187, 0.4173, 0.2572], ["O", "8f", 0.1347, 0.1081, 0.7224], ["O", "8f", 0.1437, 0.2979, 0.2014], ["O", "8f", 0.1771, 0.4799, 0.5271]], "relaxed_in": "r²SCAN", "starting_structure": "a calculated one from the Alexandria database"}, "values": {"mean_charges_e": {"Rb": 0.89, "Tl": 0.86, "V": 2.25, "O": -1.04}, "charges_of_unlike_sites_e": {"O1": -1.01, "O2": -0.96, "O3": -1.14}, "mean_basin_volumes_Å3": {"Rb": 24.9, "Tl": 30.4, "V": 7.9, "O": 18.6}}, "ground_state": {"method": "r²SCAN", "program": "our DFT code", "energy_above_hull_meV_per_atom": 20, "magnetic_order": "none"}, "run_times": {"this_property": ["Our DFT code, r²SCAN single point with Bader charges (20 atoms, 120 k-points): 14 s on 16 vCPUs (Intel Xeon)."]}}